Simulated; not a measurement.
{"formula": "Sr8AsN4", "space_group": "C2/m", "property": "Bader charges", "method": {"name": "r²SCAN+rVV10, with Bader's analysis of the density", "program": "our DFT code", "known_error": "In our tests on over 100 crystals, our DFT code's and VASP's mean charges of an element differed by 0.01 e in the median, and by about 0.3 e at most, in perchlorates, where our DFT code's match a calculation with all the electrons."}, "notes": ["Sites are numbered by element in the order of the structure's list, and are given only where an element's atoms differ by 0.05 e or more.", "A Bader charge is not an oxidation state: in a salt it's usually smaller, and in an alloy it also counts how the atoms share the space.", "Our own script averages the atoms' charges, and gives any maximum of the density on a bond between two like atoms of a non-metal or metalloid to those atoms.", "Electrons between the atoms, as in an electride, count as an atom's unless the density has a maximum there."], "caution": "The crystal's structure or ground state is in some doubt; see the notes after the results.", "values": {"mean_charges_e": {"Sr": 1.29, "As": -2.29, "N": -2.01}, "charges_of_unlike_sites_e": {"Sr1": 1.3, "Sr2": 1.22, "Sr3": 1.32}, "mean_basin_volumes_Å3": {"Sr": 25.7, "As": 69.8, "N": 23.8}}, "structure": {"cell": {"a": 13.339, "b": 7.63, "c": 9.672, "beta": 131.18}, "sites": [["Sr", "4i", 0.0055, 0, 0.3272], ["Sr", "4i", 0.4888, 0, 0.3068], ["Sr", "8j", 0.2409, 0.2387, 0.311], ["As", "2a", 0, 0, 0], ["N", "4h", 0, 0.2573, 0.5], ["N", "4i", 0.2694, 0, 0.5364]], "relaxed_in": "r²SCAN+rVV10", "starting_structure": "a calculated one from the Alexandria database"}, "ground_state": {"method": "r²SCAN+rVV10", "program": "our DFT code", "energy_above_hull_meV_per_atom": 52, "magnetic_order": "ferromagnetic", "kind_of_order_is_decided_in_this_method": false}, "notes_on_the_results": {"notes": ["The remaining notes are on the crystal's structure and ground state.", "The magnetic order is undecided, since no order with opposed spins was tried. DFT often gives a metal weak moments that the real one lacks, so this one's may not be real."]}, "run_times": {"this_property": ["Our DFT code, r²SCAN+rVV10 single point with Bader charges (13 atoms, 240 k-points, spin-polarised): 81 s on 16 vCPUs (AMD EPYC)."]}}